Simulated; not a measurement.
{"material": "amorphous Ge₇₅Nb₁₈Bi₇ oxide", "family": "optical oxide films and glasses", "design": {"base": "Ge", "second": "Bi", "second_percent": 7, "third": "Nb", "third_percent": 18, "fourth": null, "fourth_percent": 0}, "nominal_atomic_percent": {"Bi": 2.29, "Ge": 24.55, "Nb": 5.89, "O": 67.27}, "method": "One cell of this glass, which learned potentials quenched from the melt and DFT then relaxed. One cell's values scatter about the glass's. Springs kept the hot anions from pairing. So fast a quench leaves more disorder than a real glass has, and the composition may really crystallise or unmix. VASP then calculated the cells in r²SCAN+rVV10 at one k-point, without spin. A cell counts as relaxed if no force is over 0.15 eV/Å. A learned potential proposes how the ions follow a strain or a field, and directions in which it slides are pinned. That can leave one cell's modulus a fifth too high. The moduli are Voigt's averages, an upper bound. Neighbours are counted within 1.32 times the cation's usual distance to its three nearest anions, and their means are over the cations. The mean bond length averages each kind of bond's median. The formation energy is from the elements' crystals and molecules, whose runs had their own cutoff and k-meshes, with no correction. The electrons' responses are plain r²SCAN's. The spectrum is of independent electrons on a finer mesh, with the empty bands raised by HSE06's shift. Tauc's line is fitted where α is 30,000 to 200,000 per cm, and no gap is given where it ends well below the cells' lowest transitions. The index is at 633 nm, from ε∞ in a finite field, with that spectrum's dispersion.", "check_against_measurements": {"summary": "Against measurements on dense films and bulk glasses of oxides and oxynitrides, this method's mean error, and its root-mean-square error in a change, were: density 1% low and 5% (45 cases); Young's modulus 18% low and 21% (29 cases); index 1% high and 3% (34 cases); dielectric constant κ 3% low and 37% (76 cases); Tauc gap 13% low and 23% (31 cases, and 1 with no value). Over amorphous materials of all sorts, they were 1% high and 2% for 50 bond lengths, and 1% high and 13% for 53 coordination numbers. No formation energy or thermal conductivity was compared.", "properties": {"density": {"bar": "met", "least_change_taken_as_resolved": "12%"}, "Young's modulus": {"bar": "missed, with an error in a change of 21% (23% among films), against a bar of 11% and 64% for predicting no change", "least_change_taken_as_resolved": "26%"}, "refractive index": {"bar": "missed, with an error in a change of 4.1% among films, against a bar of 3.5% and 19% for predicting no change", "least_change_taken_as_resolved": "7%"}, "dielectric constant κ": {"bar": "missed, with an error in a change of 37% (45% among films), against a bar of 15% and 90% for predicting no change", "least_change_taken_as_resolved": "57%"}, "Tauc gap": {"bar": "missed, with an error in a change of 23%, against a bar of 9% and 39% for predicting no change", "least_change_taken_as_resolved": "26%"}, "mean bond length": {"bar": "missed, with an error in a change of 2.7% among films, against a bar of 2% and 22% for predicting no change", "least_change_taken_as_resolved": "4%"}, "mean coordination number": {"bar": "missed, with an error in a change of 13% (15% among films), against a bar of 10% and 69% for predicting no change", "least_change_taken_as_resolved": "17%"}}}, "atoms_in_the_cell": {"Bi": 3, "Ge": 24, "Nb": 5, "O": 65}, "density_g_per_cm3": 4.679, "youngs_modulus_gpa": 56.155, "mean_coordination": 4.562, "mean_bond_length_angstrom": 1.86, "formation_energy_ev_per_atom": -1.896, "static_dielectric_constant": 10.041, "refractive_index": 1.861, "tauc_gap_ev": 4.509, "bulk_modulus_gpa": 44.769, "shear_modulus_gpa": 21.749, "electronic_dielectric_constant": 3.352, "hse06_gap_between_levels_at_gamma_ev": 4.64, "failures": [], "structure_from_the_learned_potential": {"cubic_cell_side_angstrom": 11.29, "positions_angstrom": {"Bi": [[4.809, 0.458, 7.333], [6.505, 6.905, 8.488], [9.645, 7.211, 3.163]], "Ge": [[3.812, 10.27, 4.262], [5.503, 2.564, 4.694], [2.883, 3.986, 4.455], [9.969, 6.015, 6.623], [7.821, 5.804, 0.501], [2.296, 8.772, 9.742], [8.676, 9.982, 8.138], [2.638, 0.96, 2.212], [4.966, 1.21, 11.223], [0.867, 9.818, 4.388], [0.69, 1.814, 5.087], [4.978, 6.781, 1.556], [6.522, 5.773, 4.375], [8.969, 4.407, 9.214], [0.228, 8.523, 7.417], [11.21, 2.507, 10.346], [1.9, 6.629, 0.693], [5.226, 9.28, 10.873], [7.711, 2.704, 0.129], [9.426, 1.123, 6.143], [6.688, 10.671, 3.895], [7.692, 8.308, 5.534], [9.318, 0.009, 10.751], [2.883, 2.237, 8.995]], "Nb": [[0.518, 3.883, 2.146], [4.175, 5.003, 7.461], [9.294, 0.795, 2.826], [0.391, 9.772, 1.166], [9.093, 3.811, 4.267]], "O": [[10.804, 2.523, 3.938], [2.018, 2.842, 5.486], [11.085, 1.475, 6.577], [1.673, 2.342, 2.531], [7.929, 8.268, 3.766], [1.178, 0.249, 4.471], [0.135, 9.183, 5.822], [10.764, 0.345, 1.889], [8.135, 10.569, 9.692], [8.203, 5.569, 3.83], [1.619, 2.254, 10.17], [5.868, 4.599, 7.794], [6.065, 5.925, 0.472], [10.251, 4.662, 2.797], [1.717, 4.765, 3.443], [8.796, 5.187, 7.655], [9.505, 0.218, 4.629], [2.469, 9.16, 4.067], [8.55, 1.192, 0.57], [3.367, 6.141, 1.509], [11.064, 9.355, 3.108], [1.893, 10.722, 1.779], [1.801, 8.813, 8.076], [6.38, 1.11, 4.286], [3.711, 5.064, 5.59], [6.519, 6.895, 5.763], [3.857, 9.554, 9.787], [10.357, 4.844, 5.417], [8.22, 4.152, 0.949], [4.249, 3.214, 3.633], [4.779, 8.452, 1.068], [10.629, 3.89, 9.388], [6.401, 8.341, 10.046], [8.289, 5.819, 10.072], [9.272, 7.396, 5.779], [6.075, 2.396, 0.574], [0.993, 5.142, 0.786], [8.691, 2.668, 5.768], [4.509, 1.797, 9.632], [5.277, 9.748, 3.44], [10.442, 1.003, 9.847], [3.018, 3.905, 8.481], [4.318, 6.734, 8.108], [7.865, 10.849, 2.606], [1.192, 9.699, 10.717], [8.487, 2.524, 2.975], [3.511, 1.414, 0.796], [0.006, 6.767, 7.484], [7.69, 8.677, 7.451], [9.967, 9.909, 0.29], [3.678, 0.584, 3.547], [7.131, 10.014, 5.463], [10.295, 9.361, 8.356], [7.99, 3.016, 9.691], [5.433, 6.415, 3.209], [2.323, 7.121, 10.349], [5.718, 10.923, 11.275], [2.817, 1.011, 7.78], [10.925, 2.873, 0.724], [8.656, 7.051, 1.293], [0.868, 7.879, 1.365], [6.622, 4.0, 4.699], [4.87, 2.326, 6.292], [4.061, 10.415, 5.954], [8.544, 0.234, 7.315]]}}, "structure_relaxed_by_dft": {"cubic_cell_side_angstrom": 11.12, "positions_angstrom": {"Bi": [[4.884, 0.129, 7.194], [6.379, 6.793, 8.766], [9.414, 7.164, 3.323]], "Ge": [[3.759, 9.87, 4.236], [5.649, 2.126, 4.328], [3.06, 3.777, 4.093], [9.747, 6.013, 6.588], [7.776, 5.846, 0.589], [2.26, 8.776, 9.566], [8.4, 9.842, 8.082], [2.645, 0.951, 2.354], [4.772, 1.327, 11.118], [0.765, 9.763, 4.358], [0.845, 1.951, 5.016], [4.846, 6.617, 1.373], [6.071, 5.445, 4.393], [8.921, 4.411, 9.174], [0.13, 8.517, 7.348], [0.046, 2.473, 10.231], [1.809, 6.548, 0.597], [5.112, 9.277, 10.8], [7.503, 2.78, 0.228], [9.393, 1.131, 6.051], [6.703, 9.973, 3.674], [7.266, 8.106, 5.664], [9.103, 0.065, 10.617], [2.94, 2.18, 8.639]], "Nb": [[0.487, 3.915, 2.245], [4.259, 4.984, 7.164], [8.935, 0.667, 2.727], [0.332, 9.682, 1.159], [8.872, 3.831, 4.243]], "O": [[10.795, 2.798, 3.97], [2.235, 2.951, 5.441], [11.044, 1.541, 6.494], [1.838, 2.411, 2.86], [7.579, 8.239, 3.869], [1.246, 0.334, 4.411], [11.037, 9.282, 5.805], [10.48, 0.36, 1.824], [7.842, 10.619, 9.548], [7.923, 5.558, 4.021], [1.695, 2.217, 9.84], [5.832, 4.43, 7.649], [6.027, 5.971, 0.189], [10.038, 4.788, 2.753], [1.882, 4.829, 3.325], [8.614, 5.143, 7.618], [9.412, 0.259, 4.516], [2.287, 8.921, 4.047], [8.285, 1.222, 0.612], [3.311, 5.845, 1.198], [10.786, 9.247, 3.094], [1.793, 10.619, 1.891], [1.718, 8.899, 7.92], [6.601, 0.8, 3.651], [4.249, 4.907, 5.106], [6.145, 6.673, 5.745], [3.869, 9.49, 9.548], [10.176, 4.929, 5.336], [8.038, 4.192, 1.098], [4.392, 2.912, 3.313], [4.432, 8.278, 0.961], [10.566, 3.872, 9.32], [6.43, 8.426, 10.106], [8.465, 5.882, 10.072], [8.946, 7.424, 5.88], [5.849, 2.546, 0.647], [0.826, 5.128, 0.782], [8.597, 2.656, 5.743], [4.496, 1.776, 9.45], [5.132, 9.239, 3.335], [10.269, 1.04, 9.747], [3.061, 3.839, 8.06], [4.292, 6.626, 8.029], [7.877, 10.256, 2.357], [1.233, 9.738, 10.589], [8.488, 2.508, 2.92], [3.285, 1.481, 0.826], [0.015, 6.753, 7.36], [7.276, 8.546, 7.537], [9.772, 9.737, 0.197], [3.793, 0.397, 3.552], [6.767, 9.848, 5.478], [9.969, 9.138, 8.383], [7.839, 3.097, 9.638], [5.496, 6.163, 2.909], [2.175, 7.096, 10.084], [5.52, 10.879, 0.247], [2.9, 0.897, 7.491], [11.006, 2.743, 0.826], [8.428, 7.15, 1.448], [0.863, 7.814, 1.362], [6.632, 3.686, 4.442], [5.124, 1.824, 5.943], [3.954, 9.887, 5.944], [8.44, 0.184, 7.127]]}}, "run_times": ["melt and quench on the learned potential PET-MAD-S 1.6 (with VASP's single points, to correct its pressure), 6 runs (97 to 101 atoms): 6,207 to 7,832 s each on 4 vCPUs (AMD EPYC).", "r²SCAN+rVV10 relaxation in VASP, 6 runs (97 to 101 atoms): 1,053 to 3,603 s each on 16 vCPUs (AMD EPYC, Intel Xeon).", "r²SCAN response to a field in VASP, 4 runs (97 to 101 atoms): 2,639 to 4,240 s each on 16 vCPUs (AMD EPYC, Intel Xeon).", "r²SCAN+rVV10 force constants in VASP, 4 runs (97 to 101 atoms): 1,643 to 2,216 s each on 16 vCPUs (AMD EPYC, Intel Xeon).", "r²SCAN+rVV10 elastic constants in VASP, 6 runs (97 to 101 atoms): 2,026 to 3,135 s each on 16 vCPUs (AMD EPYC, Intel Xeon).", "HSE06 levels in VASP, 4 runs (97 to 101 atoms): 282 to 354 s each on 16 vCPUs (AMD EPYC, Intel Xeon).", "r²SCAN optical spectrum in VASP, 4 runs (97 to 101 atoms): 809 to 1,675 s each on 16 vCPUs (AMD EPYC, Intel Xeon).", "r²SCAN response to a field in VASP (again, by damped steps, as the Born charges had missed their sum rule) (98 atoms): 5,248 s on 16 vCPUs (AMD EPYC)."]}